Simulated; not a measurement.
{"formula": "Ti5Ru4Pd", "space_group": "P4/mmm", "property": "Mössbauer parameters", "of": {"nucleus": "99Ru"}, "method": {"name": "r²SCAN", "program": "dft", "known_error": "In our tests its isomer shifts missed 11 measured ones by 0.06 mm/s on average, of a range of 1.9."}, "notes": ["The parameters are for atoms at rest. Velocities are for the γ ray of 89.4 keV. The coupling is eQVzz, for the excited level's tabulated quadrupole moment Q of +231 mb (Stone, IAEA, INDC(NDS)-0833, 2021). A site's number counts its element's sites in the structure's order.", "The isomer shift is against Ru metal, from the density at the nucleus by a straight line that is fitted to the measured shifts of 11 sites. Four of those are complex ions, which we calculated in salts of our own choice. We haven't compared this nucleus's calculated couplings with measured ones."], "values": {"sites": {"Ru1": {"isomer_shift_mm_per_s": 0.02, "quadrupole_coupling_mm_per_s": -0.01, "Vzz_1e21_V_per_m2": -0.139, "asymmetry": 0, "Vzz_axis": "along c"}, "Ru2": {"isomer_shift_mm_per_s": 0.04, "quadrupole_coupling_mm_per_s": 0.06, "Vzz_1e21_V_per_m2": 0.83, "asymmetry": 0, "Vzz_axis": "along c"}}, "mean_isomer_shift_mm_per_s": 0.03}, "structure": {"cell": {"a": 3.082, "c": 15.413}, "sites": [["Ti", "1a", 0, 0, 0], ["Ti", "2g", 0, 0, 0.1976], ["Ti", "2g", 0, 0, 0.3938], ["Ru", "2h", 0.5, 0.5, 0.0992], ["Ru", "2h", 0.5, 0.5, 0.2983], ["Pd", "1d", 0.5, 0.5, 0.5]], "relaxed_in": "r²SCAN", "starting_structure": "a calculated one from the Alexandria database"}, "ground_state": {"method": "r²SCAN", "program": "dft", "energy_above_hull_meV_per_atom": 30, "magnetic_order": "none"}, "notes_on_the_results": {"notes": ["By Löwdin's projections, Ru1's d orbitals hold 7.43 electrons, and dxy + dx²−y² − (dxz + dyz)/2 − dz² is −0.01, with z along the axis of Vzz; Ru2's d orbitals hold 7.43 electrons, and dxy + dx²−y² − (dxz + dyz)/2 − dz² is −0.02, with z along the axis of Vzz. These counts move charge from anions to cations, so they compare only between sites with like neighbours, and to about 0.03 electron. A positive imbalance makes Vzz more positive, but uneven p orbitals, which aren't counted, often outweigh it."]}, "run_times": {"this_property": ["r²SCAN single point with electric field gradients, 2 runs (10 atoms): 11 s (1,350 k-points) and 20 s (2,704 k-points) on 16 vCPUs (AMD EPYC).", "r²SCAN single point (10 atoms, 576 k-points): 28 s on 4 vCPUs (AMD EPYC).", "Together these used 10 vCPU-minutes."]}}